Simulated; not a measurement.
{"formula": "La2Ag2Zn15", "space_group": "R-3m", "property": "relaxed structure and formation energy", "method": {"name": "r²SCAN", "program": "dft", "known_error": "On alloys and other crystals with few anions or none in our tests, it missed measured formation enthalpies by 0.05 eV per atom and volumes by 1.5% on average. Its competing phases and elements may have used any of our builds. Put on one zero, their energies agreed within 0.13 meV per atom in nine of ten, but about one magnetic run in fifty ended in another state."}, "notes": ["A learned potential took the relaxation's first steps, and DFT finished it. No distortion of lower symmetry was looked for, except any that an order of spins or orbitals brings, so the crystal may be unstable against one.", "The hull is built from a list of measured and predicted phases of these elements, in the same method. Most of those were relaxed by a learned potential and then loosely by DFT, which in a few left the potential's cell as it was.", "In our tests the cohesive energies of 22 transition metals missed by 0.4 eV per atom on average, and a compound carries its elements' errors in proportion.", "The states at the Fermi level are averaged over about 0.1 eV.", "A label such as Zn1 counts that element's sites, in the structure's order.", "The formation energy is relative to double hcp La, fcc Ag and hcp Zn.", "Our list of phases has no other structure of this formula, so none was compared."], "structure": {"cell": {"a": 9.089, "c": 13.26}, "sites": [["La", "6c", 0, 0, 0.3415], ["Ag", "6c", 0, 0, 0.1053], ["Zn", "9d", 0.5, 0, 0.5], ["Zn", "18f", 0.2898, 0, 0], ["Zn", "18h", 0.1638, 0.8362, 0.4891]], "relaxed_in": "r²SCAN", "before_relaxation": {"source": "a calculated one from the Alexandria database", "space_group": "R-3m", "cell": {"a": 9.188, "c": 13.444}, "sites": [["La", "6c", 0, 0, 0.3413], ["Ag", "6c", 0, 0, 0.1054], ["Zn", "9d", 0.5, 0, 0.5], ["Zn", "18f", 0.2911, 0, 0], ["Zn", "18h", 0.1631, 0.8369, 0.4869]]}}, "values": {"formation_energy_eV_per_atom": -0.282, "energy_above_hull_meV_per_atom": 0, "cohesive_energy_eV_per_atom": 2.16, "band_gap_eV": 0.0, "states_at_fermi_level_per_eV_per_atom": 0.37, "unenhanced_sommerfeld_coefficient_mJ_per_K2_per_mol_of_atoms": 0.87, "density_g_per_cm3": 7.74, "volume_Å3_per_atom": 16.64, "magnetic_order": "none", "dimensions_of_bonding": 3, "is_polar": false, "nearest_neighbours_Å": {"Zn–Zn": 2.59, "Ag–Zn": 2.75, "La–Ag": 3.13}, "neighbours": {"La": "1 Ag at 3.13 Å and 18 Zn at 3.24 to 3.50 Å", "Ag": "12 Zn (3 at 2.75, 3 at 2.84 and 6 at 2.98 Å), 1 Ag at 2.79 Å and 1 La at 3.13 Å", "Zn1": "8 Zn (4 at 2.60 and 4 at 2.65 Å), 2 Ag at 2.75 Å and 2 La at 3.50 Å [icosahedron]", "Zn2": "8 Zn at 2.60 to 2.81 Å, 2 Ag at 2.98 Å and 2 La at 3.25 Å [distorted icosahedron]", "Zn3": "8 Zn at 2.59 to 2.81 Å, 1 Ag at 2.84 Å and 3 La (1 at 3.24, 1 at 3.42 and 1 at 3.44 Å) [distorted icosahedron]"}, "lowest_mixture_of_other_formulas": [{"formula": "La2AgZn16", "space_group": "R3m", "share_of_atoms": 0.912, "formation_energy_eV_per_atom": -0.289, "structure_is_by_analogy": true}, {"formula": "LaAg8Zn4", "space_group": "I4/mmm", "share_of_atoms": 0.07, "formation_energy_eV_per_atom": -0.158, "structure_is_from": "OQMD"}, {"formula": "La14Ag51", "space_group": "P-6", "share_of_atoms": 0.018, "formation_energy_eV_per_atom": -0.253, "structure_is_from": "the Materials Project"}], "energy_above_that_mixture_meV_per_atom": -3}, "notes_on_the_results": {"notes": ["The relaxed crystal is itself among the listed phases, one from Alexandria.", "No lower state came from starting with parallel spins."]}, "run_times": {"relaxation_and_ground_state": ["The learned potential PET-MAD, first guess at the structure, which DFT may not use (19 atoms): 12 s on 4 vCPUs (AMD EPYC).", "r²SCAN single point, 2 runs (19 atoms): 9 s (108 k-points, light settings) and 23 s (32 k-points, spin-polarised) on 4 vCPUs (AMD EPYC).", "r²SCAN single point, 3 runs (19 atoms): from 8 s (108 k-points, spin-polarised, light settings) to 14 s (7×7×7 k-mesh) on 16 vCPUs (AMD EPYC), summing to 32 s.", "r²SCAN relaxation, 2 runs (19 atoms): 12 s (112 k-points, 6 steps) and 19 s (7×7×7 k-mesh, 4 steps) on 16 vCPUs (AMD EPYC).", "r²SCAN single point with band energies (19 atoms, 175 k-points, bands at 95 k-points): 18 s on 16 vCPUs (AMD EPYC).", "Together these used 25 vCPU-minutes."]}}